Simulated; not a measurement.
{"film": "amorphous InGaZnO₄ of low density (5.24 g/cm³)", "defect": "two H in an oxygen vacancy", "method": "Plane-wave PAW DFT in VASP 6.6.1, with the potentials In_d, Ga_d_GW, Zn, O and H, at 450 eV, in a periodic amorphous cell of about 72 metal atoms, made self-consistent at the one k-point (¼, ¼, ¼). Each run begins with a rough one in PBEsol, which in a charged cell gives a BRMIX warning, as it starts from neutral atoms. Every run is a single point at a structure that r²SCAN relaxed in our DFT code, in a cell that a learned potential had quenched. A defect's structure is a minimum from a search about one site. It needn't be the lowest there, nor its charge the stable one. The cell has one defect for about 100 O, and a uniform background cancels any charge. Its O are matched to the perfect film's by the least movement, which also names any vacant site, and a distance from the defect is from the nearest of that site and its H. r²SCAN and LAK are meta-GGAs, and HSE06 is a screened hybrid. A shift is a core electron's binding energy, as XPS sees it, less its element's mean in the perfect cell. An initial-state shift has no hole, and is that of the depth of r²SCAN's 1s level, for the metals too. A shift with the hole comes from the cost in total energy of taking an electron from one atom's O 1s, In 3d, Ga 2p or Zn 2p shell and out of the cell, while the valence electrons relax, without spin, and the atoms and the other core electrons are held. That cost less the 1s level's depth is set against its mean over eight O, or two atoms of that metal, drawn at random from the perfect cell, and the difference is added to the initial-state shift. A defect's cell is aligned with the perfect one on the levels of the half of the atoms that lie furthest from the defect. The atoms described are any hydroxyl's O, the nearest metal to any H on metal and, where electrons are trapped, the nearby metal or pair of metals whose spheres gain most s electrons in r²SCAN. Beside an H, those must also match the metals that hold the electrons in our DFT code. If that leaves no O or no metal, the most changed one is added, which is that within 4 Å whose 1s level the defect moves most, up or down. In, Ga and Zn count as bonded to O within 2.65, 2.35 and 2.5 Å, and to H within 2.45, 2.2 and 2.25, and H to O within 1.3.", "film's_making": "The film is modelled by 8 cubic, periodic and stoichiometric cells of 168 atoms, with no surface and no hydrogen of their own. A learned potential cooled each from a melt, at 10 K/ps from 1,900 to 700 K, in a swollen box that it then released, which left it less dense, with wider voids. r²SCAN relaxed the cells to zero pressure, though a cube keeps a shear stress of about 1 GPa, and aged them: it put a vacancy (neutral, and +2) or a proton at each O, or a hydride beside each metal atom, relaxed, undid that and relaxed again, and kept any form that was over 0.04 eV lower with no O–O or metal–metal bond. A wider search can still find lower ones. A sputtered or ALD film isn't made so, and its structure may differ.", "known_errors": "An initial-state shift can have the wrong sign beside a defect: in our first 450 or so defects, r²SCAN's hole added 0.4 to 1.0 eV at a hydroxyl, and took 0.3 to 1.0 eV from a metal with trapped electrons, 0.2 ± 0.1 from a hydride's metal and 0.1 ± 0.2 from an O beside a vacancy. Beside a charged defect that was alone, with no free carriers, the shifts would be roughly 0.2 eV higher for each positive charge and lower for each negative one, which can be 100% of them, and that isn't added. The few drawn atoms leave the zero of the shifts with a hole unsure by about 0.04 eV, or 8% of a shift of 0.5 eV. In five defects' cells, a cutoff of 600 eV or four k-points moved r²SCAN's shifts by at most 0.01 eV, or 2% of their mean size. Between gases, such shifts were within about 5% of those of PySCF with all electrons, though each metal had only two or three gases. No larger cell was tried, and no second code has repeated a film.", "lab_check": "Against hydroxyls' measured O 1s shifts in eight crystalline hydroxides and oxyhydroxides, r²SCAN's were 14% (0.16 eV) off on average, mostly too small, which passes our bar of 25%. LAK's and HSE06's were 12% off. In amorphous InGaZnO₄, ZnGa₂O₄ and ZnAl₂O₄, seven separations of O 1s from a metal's line, less the same in that metal's own oxide, were 92% (0.23 eV) off in r²SCAN, which misses that bar, though the sources themselves scatter by 0.1 to 0.3 eV. The shifts of metal–metal bonds in GaSe and InSe had the right sign and were 33% too small, but are too few for a test. No shift at a vacancy or a hydride was checked.", "series": "XPS shifts: pairs of H in oxygen vacancies in amorphous InGaZnO₄ of low density (5.24 g/cm³)", "cell": {"name": "cell 7, site 142", "atoms_with_no_defect": "In24 Ga24 Zn24 O96", "side_Å": 13.43, "film's_density_g/cm³": 5.24}, "charge": "0", "hydrogen_is": "two H on metals", "metals_about_the_vacant_site_in_the_perfect_film": "Ga2Zn2", "atoms_within_4_Å_of_the_defect_or_described_below,_by_their_numbers_in_this_cell,_xyz_in_Å": "the vacant site: 0.05 -0.10 -0.31; H 167: 0.00 0.00 0.00; H 168: 0.14 -2.14 -2.07; Ga 41: 0.53 -0.98 1.13; Zn 58: -1.27 -1.43 -2.32; Zn 59: -0.64 1.74 0.37; In 16: 1.97 -3.86 -2.76; O 166: 0.64 2.46 -0.85; Ga 37: 1.94 1.37 -1.56; O 129: 0.55 0.06 2.64; Ga 32: 2.18 -1.04 -3.61; O 106: -2.43 1.38 -0.16; O 91: 2.88 0.27 -0.46; O 156: 3.02 -2.07 -2.36; O 144: 1.54 -2.47 -4.58; O 86: -0.68 -2.36 1.54; O 163: 1.25 0.39 -2.99; O 138: -2.62 -2.01 -1.04; O 151: -1.88 -2.12 -4.28; O 78: 1.98 -2.07 0.92; O 145: 0.26 -4.80 -3.48; O 136: -1.71 0.50 -2.92; In 14: -0.42 -3.46 -4.99; Zn 64: 3.27 -1.68 -0.46; O 141: -1.38 2.59 2.04; O 110: 2.32 -4.76 -0.82; O 92: -2.26 -0.19 2.84; In 4: -2.16 -3.39 0.47; Ga 44: -2.74 1.65 -1.93; O 143: -1.37 -5.06 -0.44; In 10: -0.91 1.25 3.57; In 1: 1.65 -4.08 1.01; Zn 62: -0.05 1.44 -3.95; Ga 43: -1.78 -1.95 2.95", "about_this_form": ["The film doesn't go back once this defect is undone, so its changes include a lasting rearrangement."], "atoms": [{"line": "O 1s of atom 110", "is": "the most changed O within 4 Å", "neighbours_(and_how_many_O_each_metal_has)": "In at 2.07 Å (4 O), In at 2.16 Å (5 O), In at 2.18 Å (6 O)", "from_the_defect_Å": 3.63, "in_the_perfect_film": "In at 2.11 Å (4 O), Zn at 2.17 Å (4 O), In at 2.25 Å (5 O), In at 2.29 Å (6 O)", "moved_from_there_Å": 0.35, "initial-state_shift_in_r²SCAN_eV": -0.46, "of_which_the_change_from_the_perfect_film_eV": -0.69, "shift_with_the_hole_eV": {"r²SCAN": -0.9, "LAK": -0.9, "HSE06": -0.93}}, {"line": "Ga 2p of atom 41", "is": "the nearest metal to an H on metal", "neighbours": "O at 1.83, 1.83 and 1.88 Å; H at 1.59 Å; nearest metal Zn at 3.06 Å", "from_the_defect_Å": 1.59, "in_the_perfect_film": "O at 1.82, 1.82, 1.85 and 1.86 Å; nearest metal Ga at 3.09 Å", "moved_from_there_Å": 0.13, "initial-state_shift_in_r²SCAN_eV": 0.08, "of_which_the_change_from_the_perfect_film_eV": 0.09, "shift_with_the_hole_eV": {"r²SCAN": -0.06, "LAK": -0.08, "HSE06": -0.07}}, {"line": "Zn 2p of atom 58", "is": "the nearest metal to an H on metal", "neighbours": "O at 1.94, 2.06 and 2.17 Å; H at 1.61 Å; nearest metal Zn at 2.89 Å", "from_the_defect_Å": 1.61, "in_the_perfect_film": "O at 1.85, 1.94, 2.03 and 2.16 Å; nearest metal Ga at 2.73 Å", "moved_from_there_Å": 1.57, "initial-state_shift_in_r²SCAN_eV": 0.05, "of_which_the_change_from_the_perfect_film_eV": 0.02, "shift_with_the_hole_eV": {"r²SCAN": -0.29, "LAK": -0.27, "HSE06": -0.38}}], "other_atoms_within_4_Å": {"columns": "the atom (and its neighbours), its distance from the defect in Å, its initial-state shift in r²SCAN, and the change in that from the perfect film, in eV", "rows": ["Zn 59 (3 O and 1 H, was 4 O) 1.89 0.69 0.02", "In 16 (5 O) 2.60 -0.17 -0.27", "O 166 (InGaZn) 2.68 0.21 0.13", "Ga 37 (4 O) 2.70 -0.30 -0.43", "O 129 (In2Ga) 2.70 -0.18 -0.15", "Ga 32 (4 O) 2.78 -0.18 -0.25", "O 106 (InGaZn, was InGaZn2) 2.80 -0.58 -0.49", "O 91 (InGaZn) 2.86 -0.53 -0.62", "O 156 (InGaZn) 2.89 -0.43 -0.14", "O 144 (In2GaZn) 2.90 -0.18 -0.35", "O 86 (InGa2) 2.90 0.38 -0.09", "O 163 (Ga2Zn) 2.91 -0.04 -0.43", "O 138 (InGaZn) 2.95 -0.72 -0.38", "O 151 (In2Zn2, was In2Zn) 3.00 0.01 0.57", "O 78 (InGaZn) 3.01 0.05 -0.21", "O 145 (In2Zn, was In2Zn2) 3.02 -0.34 -0.19", "O 136 (GaZn3, was GaZn2) 3.20 -0.20 0.30", "In 14 (5 O) 3.25 -0.30 0.11", "Zn 64 (5 O) 3.54 -0.45 -0.12", "O 141 (In2GaZn) 3.58 0.49 -0.30", "O 92 (InGa2) 3.63 -0.04 -0.22", "In 4 (5 O) 3.65 -0.27 -0.06", "Ga 44 (4 O) 3.67 -0.46 -0.14", "O 143 (In2Zn) 3.68 -0.69 -0.20", "In 10 (5 O) 3.90 0.00 -0.17", "In 1 (4 O) 3.94 -0.05 -0.39", "Zn 62 (4 O) 3.95 0.11 -0.17", "Ga 43 (4 O) 3.96 -0.08 -0.14"]}, "initial-state_shifts_in_r²SCAN_of_the_cell's_95_O": {"mean_change_from_the_perfect_film_of_the_17_within_4_Å_eV": -0.2, "greatest_eV": {"here": 0.88, "at_the_same_sites_in_the_perfect_film": 0.86}, "number_over_+0.8_eV": {"here": 1, "at_the_same_sites_in_the_perfect_film": 1}}, "mean_seconds_for_one_hole_on_16_vCPUs,_with_the_last_two_starting_from_r²SCAN's_orbitals": {"the start in PBEsol": 270, "r²SCAN": 425, "LAK": 481, "HSE06": 2441}, "run_times": ["r²SCAN ground state, with core levels and field gradients, in VASP, 2 runs (168 to 169 atoms): 525 to 619 s each on 16 vCPUs (AMD EPYC, Intel Xeon).", "single points with a core hole in r²SCAN, then LAK, then HSE06, in VASP, 3 runs (169 atoms): 3,097 to 4,082 s each on 16 vCPUs (AMD EPYC, Intel Xeon).", "LAK ground state, with core levels and field gradients, in VASP (169 atoms): 574 s on 16 vCPUs (AMD EPYC).", "HSE06 ground state, with core levels and field gradients, in VASP (169 atoms): 3,176 s on 16 vCPUs (AMD EPYC)."]}